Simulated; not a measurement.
{"formula": "Tl4TmY3S8", "space_group": "R-3m", "property": "effective masses", "method": {"name": "r²SCAN+rVV10 without spin–orbit coupling or phonons, as the bare bands' conductivity masses, averaged over each edge's carriers at 300 K", "program": "Our DFT code and BoltzTraP2 26.3.1", "known_error": "We have no test with 4f electrons in the core, and in our tests against HSE06 with spin–orbit coupling, r²SCAN's mean masses were 8% off for the electrons of 12 semiconductors and 13% off for the holes of nine, which were mostly too light."}, "notes": ["A carrier's mass is the harmonic mean over directions.", "The distance to the next band is the least at one k-point, among the states within 0.1 eV of the edge.", "Spin–orbit coupling on its heavy atoms can change the masses markedly.", "Real 4f levels, which are left out, can lie within the gap, and then take the place of a band edge.", "The calculated cell is nearly 4 copies of a smaller one. That folds the bands, so the next band can be the same one, brought from another wavevector.", "The remaining notes are on the crystal's structure and ground state.", "Tm is calculated as trivalent, with its 4f electrons held in the core, so their moment and levels are left out. Its PAW file is pslibrary's, regenerated with an added f projector that was set by agreement with VASP.", "Tm's empty 4f level may really lie below the conduction band, and narrow the gap.", "The gap in r²SCAN+rVV10 is typically 20 to 30% too narrow, by our tests.", "With spin–orbit coupling a gap in r²SCAN+rVV10 is usually too narrow, so it needn't be nearer the real one than the gap without.", "The ground state's values with spin–orbit coupling are our DFT code's without it, plus the changes that VASP finds in r²SCAN, since our DFT code can't add it with our PAW files that hold 4f electrons in the core."], "caution": "The crystal's structure or ground state is in some doubt; see the notes after the results.", "structure": {"cell": {"a": 7.954, "c": 22.376}, "sites": [["Tl", "3a", 0, 0, 0], ["Tl", "9e", 0.5, 0, 0], ["Tm", "3b", 0, 0, 0.5], ["Y", "9d", 0.5, 0, 0.5], ["S", "6c", 0, 0, 0.2335], ["S", "18h", 0.1648, 0.8352, 0.5663]], "relaxed_in": "r²SCAN+rVV10", "starting_structure": "a calculated one from the Alexandria database"}, "values": {"electron_mass_mₑ": 0.9, "electron_masses_by_direction_mₑ": {"in the ab plane": 1.1, "along c": 0.65}, "electron_density_of_states_mass_mₑ": 1.6, "effective_density_of_conduction_states_at_300_K_per_cm3": 5.1e+19, "distance_to_the_next_conduction_band_eV": 0.0, "hole_mass_mₑ": 0.36, "hole_masses_by_direction_mₑ": {"in the ab plane": 0.61, "along c": 0.2}, "hole_density_of_states_mass_mₑ": 0.41, "effective_density_of_valence_states_at_300_K_per_cm3": 6.6e+18, "distance_to_the_next_valence_band_eV": 0.83}, "ground_state": {"method": "r²SCAN+rVV10", "program": "our DFT code", "energy_above_hull_meV_per_atom": 1, "magnetic_order_without_4f_moments": "none"}, "notes_on_the_results": {"notes": ["Two bands meet at the conduction bottom, to within 5 meV.", "The remaining notes are on the crystal's structure and ground state.", "The ground state's band edges weren't searched for again with spin–orbit coupling, so its gap with that may be too wide."]}, "run_times": {"this_property": ["Our DFT code, r²SCAN+rVV10 single point with band energies, 6 runs (16 atoms, 25 k-points): from 8 s (bands at 24 k-points) to 33 s (bands at 320 k-points) on 16 vCPUs (Intel Xeon), summing to 2.0 min.", "BoltzTraP2, band interpolation and Boltzmann transport (16 atoms, 7 bands, 257 irreducible k-points): 13 s on 4 vCPUs (AMD EPYC).", "Together these used 33 vCPU-minutes."]}}